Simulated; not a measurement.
{"formula": "Cu3NbTeSe3", "space_group": "R3m", "property": "piezoelectric response", "method": {"name": "r²SCAN, from the Berry phases and stresses of strained cells, the Born charges and the vibrations at Γ, at 0 K", "program": "dft", "known_error": "In our tests of r²SCAN on three crystals like wurtzite, d₃₃ was 2 to 20% from the measured one, and a soft crystal's coefficients, or those whose electrons' and atoms' parts largely cancel, can be much further off."}, "notes": ["The coefficients are the independent ones of one domain, in Voigt's notation, with x along a and y in the plane of a and b. e is for a held strain, and d for a free crystal. Both change sign in the inverted crystal.", "The values leave out spin–orbit coupling.", "The remaining notes are on the crystal's structure and ground state.", "r²SCAN puts Cu's and Ag's filled d levels too high, so such a compound's gap is typically 0.6 to 1.1 eV too narrow, and can close."], "values": {"largest_longitudinal_e_C_per_m2": 0.16, "largest_longitudinal_d_pC_per_N": 3.3, "largest_shear_d_pC_per_N": 5.5, "size_of_hydrostatic_d_pC_per_N": 1.6, "largest_longitudinal_g_mV_m_per_N": 48.1, "largest_thickness_coupling_k2_percent": 0.5, "largest_shear_thickness_coupling_k2_percent": 1.0, "largest_clamped_film_e31f_C_per_m2": 0.16, "largest_harvesting_figure_GPa": 0.38, "e_C_per_m2": {"e15": -0.06, "e22": -0.11, "e31": -0.11, "e33": 0.06}, "d_pC_per_N": {"d15": -2.7, "d22": -2.4, "d31": -1.9, "d33": 2.3}, "elastic_constants_GPa": {"C11": 66.9, "C12": 18.9, "C13": 25.1, "C33": 69.2, "C44": 28.7, "C14": 3.4}}, "structure": {"cell": {"a": 8.19, "c": 9.767}, "sites": [["Cu", "9b", 0.165, 0.835, 0], ["Nb", "3a", 0, 0, 0.1674], ["Te", "3a", 0, 0, 0.4388], ["Se", "9b", 0.1711, 0.8289, 0.7498]], "relaxed_in": "r²SCAN", "starting_structure": "a calculated one from the Open Quantum Materials Database"}, "ground_state": {"method": "r²SCAN", "program": "dft", "energy_above_hull_meV_per_atom": 0, "magnetic_order": "none"}, "notes_on_the_results": {"notes": ["The longitudinal e is largest in size along (x, y, z) = (0.00, 0.93, 0.37), at −0.16 C/m². Of that, +0.09 comes from the electrons with the atoms held, and −0.25 from the atoms' shifts, to which the vibration at 313 cm⁻¹ (54% Nb and 41% Se, by kinetic energy) gives −0.16.", "A plate's most nearly longitudinal thickness vibration has a coupling k² of up to 0.5%, with the plate's normal along (x, y, z) = (0.00, 0.94, 0.33). Along it, the static permittivity with the cell held is 7.7, and the stiffness against stretching is 66 GPa. A shear thickness vibration's k² is up to 1.0%, with the normal along a. Its motion is along (x, y, z) = (0.00, 0.89, −0.46), with an e of 0.12 C/m² in size and a stiffness at zero field of 22.2 GPa. The static permittivity along that normal is 7.7.", "In a film that its substrate holds in the plane, the transverse coefficient e₃₁,f, which is the charge on its faces for a stretch in the plane, is up to 0.16 C/m² in size, with the film's normal along (x, y, z) = (0.00, −0.44, 0.90). With that normal, e₃₁,f is −0.16 C/m² for a stretch along (x, y, z) = (1.00, 0.00, 0.00), against −0.02 for one across that. Of the −0.16, +0.07 comes from the electrons with the atoms held, and −0.23 from the atoms' shifts, to which the vibration at 291 cm⁻¹ (56% Nb and 29% Se, by kinetic energy) gives −0.16. The harvesting figure e₃₁,f²/ε is up to 0.38 GPa, with the normal along (x, y, z) = (0.00, −0.45, 0.89), where the film's relative permittivity is 7.8.", "In size, the largest longitudinal d is 3.3 pC/N, along (x, y, z) = (0.00, 0.94, 0.33). The largest voltage coefficient g of a plate with electrodes on its faces, which is d over the free crystal's permittivity, both along its normal, is 48.1 mV m/N, along (x, y, z) = (0.00, 0.94, 0.33). The largest shear coefficient of any cut is 5.5 pC/N in size, with the field along a, and the shear in a plane that contains the field. The hydrostatic coefficient, which is the polarisation that an equal pressure on all sides gives, is 1.6 pC/N in size. For a field along the polar axis, in whichever sense gives the larger result, the least of the three principal strain coefficients is −1.9 pC/N."]}, "run_times": {"this_property": ["r²SCAN DFPT Γ-point phonons, permittivity and Born charges with their ground state (8 atoms, 108 k-points, further k-points of its own for the field's response): 40 s on 16 vCPUs (AMD EPYC).", "r²SCAN single point with Berry-phase polarisation, 5 runs (8 atoms, 6×6×6 k-mesh): 19 to 34 s each on 4 vCPUs, summing to 2.6 min.", "Together these used 21 vCPU-minutes."]}}